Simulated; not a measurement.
{"formula": "TiCrGaC", "space_group": "P-3m1", "property": "Bader charges", "method": {"name": "r²SCAN, with Bader's analysis of the density", "program": "our DFT code", "known_error": "In our tests on over 100 crystals, our DFT code's and VASP's mean charges of an element differed by 0.01 e in the median, and by about 0.3 e at most, in perchlorates, where our DFT code's match a calculation with all the electrons."}, "notes": ["Sites are numbered by element in the order of the structure's list, and are given only where an element's atoms differ by 0.05 e or more.", "A Bader charge is not an oxidation state: in a salt it's usually smaller, and in an alloy it also counts how the atoms share the space.", "Our own script averages the atoms' charges, and gives any maximum of the density on a bond between two like atoms of a non-metal or metalloid to those atoms.", "Electrons between the atoms, as in an electride, count as an atom's unless the density has a maximum there.", "The remaining notes are on the crystal's structure and ground state.", "r²SCAN puts the magnetic metals Cr, Fe and Co too low in energy beside many of their compounds, so one that has been made can seem unstable, most of all where that element is among its competing phases.", "r²SCAN can give a metal moments that are too large, or that the real one lacks, and can choose the wrong order."], "structure": {"cell": {"a": 3.035, "c": 12.914}, "sites": [["Ti", "2d", "1/3", "2/3", 0.0892], ["Cr", "2d", "1/3", "2/3", 0.4221], ["Ga", "2d", "1/3", "2/3", 0.7407], ["C", "1a", 0, 0, 0], ["C", "1b", 0, 0, 0.5]], "relaxed_in": "r²SCAN", "starting_structure": "a calculated one from the Open Quantum Materials Database"}, "values": {"mean_charges_e": {"Ti": 1.51, "Cr": 1.06, "Ga": -0.73, "C": -1.84}, "charges_of_unlike_sites_e": {"C1": -2.06, "C2": -1.61}, "mean_basin_volumes_Å3": {"Ti": 9.6, "Cr": 10.0, "Ga": 20.3, "C": 11.6}}, "ground_state": {"method": "r²SCAN", "program": "our DFT code", "energy_above_hull_meV_per_atom": 91, "magnetic_order": "antiferromagnetic"}, "run_times": {"this_property": ["Our DFT code, r²SCAN single point with Bader charges (16 atoms, 578 k-points, spin-polarised): 26 s on 16 vCPUs (AMD EPYC)."]}}